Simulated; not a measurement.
{"series": "Responses to fields and strains: Fluorite oxides with 2 Al on cation sites and 2 P on cation sites, in a cell of 32 formula units, stress-free", "what_changes": "the host", "about": "These values are gathered from the members' own records, and the series may have further members that aren't given here. A pair of members is compared in the methods that have both. The methods disagree on it if two put it in opposite orders, each by more than any stated margin, and it's otherwise too close to tell if one is within that margin. Signs are counted likewise. A percentage is null where the mean size is within the margin. Agreement between methods doesn't show that they're right.", "quantities": [{"quantity": "the tetragonal phase's mean static permittivity", "methods_and_checks": ["DFT, for one domain at 0 K, from structures that the learned potential PET-MAD proposed. Each functional has its own relaxations. Against measurements, the static permittivity of stress-free cells in r²SCAN+rVV10 had errors of −31 to +145% (8 values) in HfO2 and its alloys and −11 to +27% (6 values) in ZrO2 and its alloys."], "members": [{"member": "Hf0.5Zr0.5O2", "note": "In every method the tetragonal cell has distorted with the cell's own period, and only 46 to 54% of the Hf and Zr that could have eight bonds keep them. That can halve its permittivity.", "r²SCAN+rVV10": 28.3, "r²SCAN": 28.7, "PBEsol": 31.1, "LDA": 30.7, "HSE06": 28.1}, {"member": "HfO2", "note": "In every method the tetragonal cell has distorted with the cell's own period, and only 50% of the Hf and Zr that could have eight bonds keep them. That can halve its permittivity.", "r²SCAN+rVV10": 26.4, "r²SCAN": 27.3, "PBEsol": 28.8, "LDA": 28.5, "HSE06": 26.6}], "agreement": {"margin": 0.3, "all methods": {"on_each_member's_sign": {"agree": 2, "disagree": 0}, "on_each_pair's_order": {"agree": 1, "disagree": 0}}, "r²SCAN against r²SCAN+rVV10": {"on_each_member's_sign": {"agree": 2, "disagree": 0}, "on_each_pair's_order": {"agree": 1, "disagree": 0}, "mean_difference": 0.65, "mean_absolute_difference_as_percent_of_the_mean_size": 2.4, "mean_absolute_difference_in_changes_between_members_as_percent_of_their_mean_size": 26.3}, "PBEsol against r²SCAN+rVV10": {"on_each_member's_sign": {"agree": 2, "disagree": 0}, "on_each_pair's_order": {"agree": 1, "disagree": 0}, "mean_difference": 2.6, "mean_absolute_difference_as_percent_of_the_mean_size": 9.5, "mean_absolute_difference_in_changes_between_members_as_percent_of_their_mean_size": 21.1}, "LDA against r²SCAN+rVV10": {"on_each_member's_sign": {"agree": 2, "disagree": 0}, "on_each_pair's_order": {"agree": 1, "disagree": 0}, "mean_difference": 2.25, "mean_absolute_difference_as_percent_of_the_mean_size": 8.2, "mean_absolute_difference_in_changes_between_members_as_percent_of_their_mean_size": 15.8}, "HSE06 against r²SCAN+rVV10": {"on_each_member's_sign": {"agree": 2, "disagree": 0}, "on_each_pair's_order": {"agree": 1, "disagree": 0}, "mean_difference": 0.0, "mean_absolute_difference_as_percent_of_the_mean_size": 0.7, "mean_absolute_difference_in_changes_between_members_as_percent_of_their_mean_size": 21.1}}}, {"quantity": "the monoclinic phase's mean static permittivity", "methods_and_checks": ["DFT, for one domain at 0 K, from structures that the learned potential PET-MAD proposed. Each functional has its own relaxations. Against measurements, the static permittivity of stress-free cells in r²SCAN+rVV10 had errors of −31 to +145% (8 values) in HfO2 and its alloys and −11 to +27% (6 values) in ZrO2 and its alloys."], "members": [{"member": "Hf0.5Zr0.5O2", "note": "Its own record lists a doubt. Of two searches for the stress-free monoclinic phase, before any neutral vacancy was added, the less distorted cell was kept, which lay 12% of the way to another phase or variant. The other, at 28%, was 8 meV per formula unit lower in r²SCAN+rVV10.", "r²SCAN+rVV10": 17.5, "r²SCAN": 17.9, "PBEsol": 18.3, "LDA": 17.3, "HSE06": 17.4}, {"member": "HfO2", "r²SCAN+rVV10": 16.6, "r²SCAN": 17.0, "PBEsol": 17.4, "LDA": 16.5, "HSE06": 16.6}], "agreement": {"margin": 0.2, "all methods": {"on_each_member's_sign": {"agree": 2, "disagree": 0}, "on_each_pair's_order": {"agree": 1, "disagree": 0}}, "r²SCAN against r²SCAN+rVV10": {"on_each_member's_sign": {"agree": 2, "disagree": 0}, "on_each_pair's_order": {"agree": 1, "disagree": 0}, "mean_difference": 0.4, "mean_absolute_difference_as_percent_of_the_mean_size": 2.3, "mean_absolute_difference_in_changes_between_members_as_percent_of_their_mean_size": 0.0}, "PBEsol against r²SCAN+rVV10": {"on_each_member's_sign": {"agree": 2, "disagree": 0}, "on_each_pair's_order": {"agree": 1, "disagree": 0}, "mean_difference": 0.8, "mean_absolute_difference_as_percent_of_the_mean_size": 4.7, "mean_absolute_difference_in_changes_between_members_as_percent_of_their_mean_size": 0.0}, "LDA against r²SCAN+rVV10": {"on_each_member's_sign": {"agree": 2, "disagree": 0}, "on_each_pair's_order": {"agree": 1, "disagree": 0}, "mean_difference": -0.15, "mean_absolute_difference_as_percent_of_the_mean_size": 0.9, "mean_absolute_difference_in_changes_between_members_as_percent_of_their_mean_size": 11.1}, "HSE06 against r²SCAN+rVV10": {"on_each_member's_sign": {"agree": 2, "disagree": 0}, "on_each_pair's_order": {"agree": 1, "disagree": 0}, "mean_difference": -0.05, "mean_absolute_difference_as_percent_of_the_mean_size": 0.3, "mean_absolute_difference_in_changes_between_members_as_percent_of_their_mean_size": 11.1}}}]}